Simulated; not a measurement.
{"formula": "As4S3", "space_group": "Pnma", "property": "relaxed structure and ground state", "method": {"name": "revPBE", "program": "dft", "in_general": "The crystal is relaxed with density functional theory in a plane-wave PAW code, using revPBE, a GGA functional, with spin. DFT starts from a learned potential's guess (PET-MAD or PET-OMat) where that lies near the starting structure, and from the starting structure too where the guess goes far. A few collinear magnetic orders are tried wherever a moment survives, and the relaxation keeps the starting symmetry unless such an order lowers it. All this is at 0 K, for perfectly ordered crystals, without zero-point energy, spin–orbit coupling, a Hubbard U or long-range dispersion forces.", "caveats": ["Another known form has the same space group, so a measurement may be of that."]}, "caution": "Some of these results are doubtful; see the notes after them.", "values": {"volume_Å3_per_atom": 64.26, "density_g_per_cm3": 1.46, "formation_energy_eV_per_atom": -0.141, "band_gap_eV": 2.8, "least_direct_gap_eV": 2.8, "magnetic_order": "none"}, "structure": {"cell": {"a": 11.944, "b": 11.298, "c": 13.334}, "sites": [["As", "4c", -0.083, 0.25, 0.059], ["As", "4c", 0.1262, 0.25, 0.5062], ["As", "8d", 0.1955, 0.6382, 0.8118], ["S", "4c", 0.3012, 0.25, 0.5725], ["S", "8d", 0.1476, 0.098, 0.3964]], "relaxed_in": "revPBE", "starting_structure": "a measured one from the Crystallography Open Database", "before_relaxation": {"space_group": "Pnma", "cell": {"a": 9.12, "b": 7.99, "c": 10.1}, "sites": [["As", "4c", 0.0188, 0.25, 0.0697], ["As", "4c", 0.1575, 0.25, 0.5587], ["As", "8d", 0.1466, 0.5966, 0.7838], ["S", "4c", 0.3921, 0.25, 0.617], ["S", "8d", 0.1674, 0.0402, 0.4149]]}}, "measured": ["The calculation began from the structure of COD 9012835 (Journal of the Chemical Society A: Inorganic, Physical, Theoretical, page 1800, 1970)."], "notes_on_the_results": {"notes": ["Relaxed As₄S₃: space group Pnma, 28 atoms in the primitive cell, 64.26 Å³ per atom, 1.46 g/cm³", "Neighbours: As1 has 1 S at 2.23 Å and 2 As at 2.52 Å. As2 has 3 S at 2.27 Å [AsS₃ trigonal pyramid]. As3 has 1 S at 2.23 Å and 2 As at 2.52 and 2.53 Å. S1 has 2 As at 2.23 and 2.27 Å (105° apart). S2 has 2 As at 2.23 and 2.27 Å (105° apart).", "The strongest bonds, judged by their lengths, form separate As₄S₃ groups, and the shortest contact between those is As–S at 4.97 Å.", "DFT ends in this structure both from the starting structure and from a learned potential's guess.", "Formation energy: −0.141 eV per atom, from grey As (space group R-3m) and orthorhombic S₈ (space group Fddd).", "Magnetism: no moments survive from a start with parallel spins.", "Band gap (revPBE): 2.80 eV, direct, at Γ."], "on_the_method": {"caveats": ["Its layers, chains or molecules are all but unbound in this functional, so its volume probably depends on where the relaxation stopped."]}}, "run_times": {"this_calculation": ["revPBE single point, 2 runs (28 atoms, 3×3×3 k-mesh, spin-polarised): 89 to 98 s each on 4 vCPUs (Intel Xeon).", "revPBE relaxation, 3 runs (28 atoms): from 18 s (36 k-points, 2 steps) to 84 s (3×3×3 k-mesh, 21 steps) on 16 vCPUs, summing to 2.1 min.", "revPBE relaxation, 2 runs (28 atoms): 2.0 min (12 k-points, 11 steps) and 2.0 min (4 k-points, 13 steps) on 4 vCPUs (Intel Xeon).", "revPBE single point with band energies (28 atoms, 8 k-points, bands at 42 k-points): 68 s on 16 vCPUs (Intel Xeon).", "revPBE single point with band energies (28 atoms, 8 k-points, bands at 5 k-points): 34 s on 4 vCPUs (Intel Xeon).", "Together these used 82 vCPU-minutes."]}}